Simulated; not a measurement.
{"formula": "ZrO2", "space_group": "Pca2_1", "property": "point defect", "of": {"defect": "S on O's site", "site": ["O", "4a", 0.1342, 0.4323, 0.3582]}, "method": {"name": "HSE06 supercell at one k-point, with the atoms relaxed from where r²SCAN left them after a search in PBEsol, and corrected for its size, with r²SCAN's changes of energy in a larger supercell of 192 atoms", "program": "VASP 6.6.1, with our DFT code for the band gap and the permittivities, and pydefect 0.10.1 for the correction", "known_error": "This sort of defect wasn't checked systematically, but donors' levels deeper than 0.1 eV were 0.3 eV from measured ones on average, and anion vacancies' 0.5 eV; those tests had no larger supercell and no relaxation in the hybrid."}, "notes": ["No charge more positive than +4 was calculated, though it may reach one, so a level may be missing. An electron that might trap itself beside it wasn't sought. Only the nearest neighbours are listed, so longer bonds may be left out. An element's sites are numbered in the order in which the structure lists them.", "The remaining notes are on the crystal's structure and ground state.", "The gap in r²SCAN is typically 20 to 30% too narrow, by our tests."], "caution": "Some of these results are doubtful; see the notes after them.", "values": {"host_band_gap_eV": 5.51, "stable_charges": null, "transition_levels": [{"charges": "+4/+2", "above_valence_band_eV": 1.53, "below_conduction_band_eV": 3.98}, {"charges": "+2/0", "above_valence_band_eV": 2.01, "below_conduction_band_eV": 3.49}, {"charges": "0/-1", "above_valence_band_eV": 5.2, "below_conduction_band_eV": 0.3}, {"charges": "-1/-3", "above_valence_band_eV": null, "below_conduction_band_eV": null}]}, "structure": {"cell": {"a": 5.287, "b": 5.073, "c": 5.098}, "sites": [["Zr", "4a", 0.0306, 0.2336, 0], ["O", "4a", 0.1342, 0.4323, 0.3582], ["O", "4a", 0.2294, 0.9637, 0.7512]], "relaxed_in": "r²SCAN", "starting_structure": "a calculated one from the Materials Project"}, "ground_state": {"method": "r²SCAN", "program": "our DFT code", "energy_above_hull_meV_per_atom": 17, "magnetic_order": "none"}, "notes_on_the_results": {"notes": ["Charges from +4 to −4 were calculated, in a supercell of 96 atoms whose images lie 10.6 Å apart. There, at one mean-value k-point, away from Γ, VASP relaxed 99 defect structures with PBEsol, and then, with r²SCAN, the best at each charge that the defect held. A relaxation stops, often at its first step in the second functional, once it is predicted to gain under 4 meV more in the first or 8 meV in the second, and that gain is counted. One that runs out of steps may have up to 50 meV left. The size correction (after Kumagai and Oba) uses a static permittivity of 22 to 28 by axis. Each of two sites of O had its own search through the charges. The numbers here are for the site O1, on which the defect costs least in r²SCAN, to within 0.1 eV, in mid-gap.", "VASP then relaxed the perfect cell and nine of the defect's structures in HSE06, on the same lattice. The perfect cell's atoms moved by up to 0.02 Å, which gained 0.04 eV, and the defect's structures were given the same moves beforehand. The valence-band top is the perfect cell's highest level, moved by r²SCAN's step from its k-point to the true top. The gap of 5.51 eV is HSE06's by our DFT code on r²SCAN's structure, plus the 0.01 eV by which relaxing widened it at the cell's k-point.", "The study in r²SCAN has these doubts. The closed shell at a charge of −2 came out unstable beside a stable open one, from whose structure it wasn't started. So a lower form or spin of it may have been missed, and its energy and levels aren't settled. The hybrid started only from its structures, so a level beside a charge of −2 isn't settled here either.", "A charge of −4 isn't counted, since its last carriers may belong to the host, and stay near the defect only in so small a cell. But it may be a real state of the defect.", "With r²SCAN, VASP also relaxed the states that are stable or nearly so in a larger supercell, of 192 atoms whose images lie 14.4 Å apart, and corrected them likewise. That changed their energies by +0.21 eV at +4, +0.04 eV at +3, −0.03 eV at +2, +0.02 eV at +1, +0.01 eV at 0, −0.03 eV at −1, −0.10 eV at −2 and −0.08 eV at −3. HSE06 wasn't run in that cell, and its energies at those charges are given the same changes. A still larger cell might move a level by up to as much again, either way.", "As the Fermi level rises through the gap, the defect's charge seems to go from +4 to +2, then 0, then −1, then −3, then −4. (+4/+2) lies 1.53 eV above the valence-band top and 3.98 eV below the conduction-band bottom. It takes more than one electron at once (negative U), and there the charge +3 lies 0.99 eV higher. (+2/0) lies 2.01 eV above the valence-band top and 3.49 eV below the conduction-band bottom. It takes more than one electron at once (negative U), and there the charge +1 lies 0.55 eV higher. (0/−1) lies 5.20 eV above the valence-band top and 0.30 eV below the conduction-band bottom. (−1/−3) isn't settled, and came out 5.33 eV above the valence-band top and 0.18 eV below the conduction-band bottom. It takes more than one electron at once (negative U), and there the charge −2 lies 0.13 eV higher. (−3/−4) isn't settled, and came out 5.45 eV above the valence-band top and 0.06 eV below the conduction-band bottom.", "Counting from the valence-band top, the study from r²SCAN's energies, in HSE06's gap of 5.50 eV on r²SCAN's structure, has (+4/+2) at 1.43 eV; (+2/0) at 1.87 eV; (0/−3) at 5.21 eV. Not all of that study's levels are settled.", "At a charge of 0, it has 3 Zr at 2.38 to 2.50 Å and 5 O at 2.60 to 2.84 Å, where O had 3 Zr at 2.04 to 2.16 Å and 5 O at 2.54 to 3.00 Å, and lies 0.5 Å off the site. At a charge of −1, with one unpaired electron and 51% of the atoms' spin on one Zr, it has 3 Zr at 2.37 to 2.48 Å and 5 O at 2.62 to 2.87 Å, where O had 3 Zr at 2.04 to 2.16 Å and 5 O at 2.54 to 3.00 Å, and lies 0.4 Å off the site. At a charge of +2, it has 1 O at 1.67 Å, where O had 3 Zr at 2.04 to 2.16 Å, and lies 0.3 Å off the site, and one O atom has moved 0.8 Å towards the defect's site. At a charge of −3, with one unpaired electron and 73% of the atoms' spin on two Zr, it has 4 Zr at 2.37 to 2.53 Å and 4 O at 2.60 to 2.86 Å, where O had 3 Zr at 2.04 to 2.16 Å and 3 O at 2.73 to 3.00 Å, and lies 0.7 Å off the site. At a charge of −4, it has 4 Zr at 2.39 to 2.54 Å and 5 O at 2.62 to 2.88 Å, where O had 3 Zr at 2.04 to 2.16 Å and 5 O at 2.73 to 3.00 Å, and lies 0.7 Å off the site.", "The defect's own relaxation in HSE06 gained 0.04 eV at +4, 0.04 eV at +3, 0.03 eV at +2, 0.02 eV at +1, 0.01 eV at 0, 0.10 eV at −1, 0.06 eV at −2, 0.05 eV at −3 and 0.08 eV at −4.", "The following capture's numbers are only for information, and aren't settled, since one of its two states isn't counted as stable. At a charge of −3 the defect can capture a hole from the valence-band top, which frees 5.19 eV. The atoms then move, by 2.1 amu^½ Å in mass-weighted distance, and give 0.67 eV to phonons, so the emission peaks at 4.52 eV. Of that relaxation, 0.25 eV is the correction for the cell's size, mostly for the ions' polarisation beyond it. The motion and its forces are only those within the cell. By the forces that set off that motion, the phonons' mean energy is 51 meV, and so the Huang–Rhys factor is 13. That makes the band 0.44 eV wide at half its height in the cold, and 0.50 eV at 300 K. The two states' parabolas cross 7.6 eV up, which is the classical barrier to capture without light. Any error in HSE06's gap passes into these energies. This capture is at the level (−2/−3), 5.19 eV above the valence-band top and 0.31 eV below the conduction-band bottom. That isn't among the levels above, since the state at a charge of −2 misses being stable by 0.13 eV where it comes nearest. In that state, it has 4 Zr at 2.34 to 2.50 Å and 4 O at 2.56 to 2.84 Å, where O had 3 Zr at 2.04 to 2.16 Å and 3 O at 2.73 to 3.00 Å, and lies 0.8 Å off the site.", "That near the conduction-band bottom, and at so high a charge, (−1/−3) and (−3/−4) may not lie in the gap at all, given the error of the correction for the cell's size.", "The levels on the other site are only for information, and are from r²SCAN's energies in the first supercell, counted from HSE06's valence-band top. On O2 it costs 0.70 eV more in mid-gap, and has (+4/+2) at 1.77 eV; (+2/0) at 1.95 eV; (0/−2) at 4.91 eV.", "In the study in r²SCAN, the last electron at a charge of −1 is bound hardly more deeply, if at all, than one that traps itself in the perfect crystal, which gains perhaps 0.28 eV with its self-interaction avoided. So it may belong or pass to the host, and that charge may not be stable. HSE06 often makes so wide a gap too narrow, by a few tenths of an eV or, in the widest, by over 2 eV, so levels may lie further from one edge or both than is given, and one just inside the true gap may be missed.", "The remaining notes are on the crystal's structure and ground state.", "The crystal lies 17 meV per atom above another structure of this formula, a measured one (COD 2300296) in space group P2_1/c."]}, "run_times": {"this_property": ["Our DFT code, r²SCAN single point (12 atoms, 72 k-points): 4 s on 4 vCPUs (AMD EPYC).", "Our DFT code, HSE06 single point with band energies (12 atoms, 36 k-points, bands at 8 k-points): 55 s on 16 vCPUs (Intel Xeon).", "Our DFT code, r²SCAN single point with band energies (12 atoms, 128 k-points, bands at 4 k-points): 6 s on 4 vCPUs (AMD EPYC).", "Our DFT code, r²SCAN DFPT Γ-point phonons, permittivity and Born charges with their ground state (12 atoms, 72 k-points, further k-points of its own for the field's response): 13 s on 16 vCPUs (AMD EPYC).", "pydefect, finite-size charge corrections, 135 runs: 2 to 6 s each on 4 vCPUs, summing to 5.4 min.", "Its runs, timed or not, include those on the perfect crystal, and the semilocal search for the defect's structures."]}}